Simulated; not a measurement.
{"formula": "CsAgCoCl4", "space_group": "P2_1/m", "property": "electric field gradients and quadrupole couplings", "method": {"name": "r²SCAN+U+rVV10 (U = 2.3 eV on Co)", "program": "dft", "known_error": "In our tests on 74 crystals, none a known magnet or with a U, 83 quadrupole couplings lay typically 10% from the measured ones, but small ones can be far off, and in four salts with nearly degenerate d orbitals Fe's Mössbauer splittings were mostly 1.6 to 3 times too large."}, "notes": ["The gradients are for atoms at rest. Vzz is the tensor's principal value of largest size. A coupling is the size of eQVzz/h, for the isotope's tabulated quadrupole moment Q (Stone, IAEA, INDC(NDS)-0833, 2021). A site's number counts its element's sites in the structure's order.", "The gradients are those of the magnetic state, whose order, uneven filling of the orbitals or slight distortion can give a site a gradient or an asymmetry that the structure's symmetry forbids. Where it makes a site's atoms differ, the largest is given. An NQR line leaves out the hyperfine field of that order, which would split it.", "The remaining notes are on the crystal's structure and ground state.", "In our tests on five chlorides and bromides, the gap in r²SCAN with a U was up to 1.5 eV too narrow.", "r²SCAN+U+rVV10 can choose the wrong magnetic order, or give one to a crystal that really has none."], "caution": "The crystal's structure or ground state is in some doubt; see the notes after the results.", "values": {"sites": {"Cs": {"Vzz_1e21_V_per_m2": -1.6, "asymmetry": 0.44, "isotope": "133Cs", "quadrupole_coupling_size_MHz": 0.133, "highest_NQR_line_MHz": 0.028}, "Ag": {"Vzz_1e21_V_per_m2": -2.61, "asymmetry": 0.67}, "Co": {"Vzz_1e21_V_per_m2": -0.23, "asymmetry": 0.08, "isotope": "59Co", "quadrupole_coupling_size_MHz": 2.34, "highest_NQR_line_MHz": 0.501}, "Cl1": {"Vzz_1e21_V_per_m2": -9.24, "asymmetry": 0.78, "Vzz_axis": "along b", "isotope": "35Cl", "quadrupole_coupling_size_MHz": 18.3, "highest_NQR_line_MHz": 10.0}, "Cl2": {"Vzz_1e21_V_per_m2": 8.88, "asymmetry": 0.08, "Vzz_axis": "towards a neighbouring Co", "isotope": "35Cl", "quadrupole_coupling_size_MHz": 17.5, "highest_NQR_line_MHz": 8.78}, "Cl3": {"Vzz_1e21_V_per_m2": 5.74, "asymmetry": 0.51, "Vzz_axis": "towards a neighbouring Co", "isotope": "35Cl", "quadrupole_coupling_size_MHz": 11.3, "highest_NQR_line_MHz": 5.9}}}, "structure": {"cell": {"a": 5.992, "b": 7.109, "c": 9.255, "beta": 106.09}, "sites": [["Cs", "2e", 0.2335, 0.25, 0.4076], ["Ag", "2e", 0.6325, 0.25, 0.9831], ["Co", "2e", 0.1389, 0.25, 0.8069], ["Cl", "2e", 0.0727, 0.25, 0.0345], ["Cl", "2e", 0.8139, 0.25, 0.6121], ["Cl", "4f", 0.3665, -0.0012, 0.784]], "relaxed_in": "r²SCAN+U+rVV10 (U = 2.3 eV on Co)", "starting_structure": "a calculated one from the Alexandria database"}, "ground_state": {"method": "r²SCAN+U+rVV10", "program": "dft", "energy_above_hull_meV_per_atom": 42, "magnetic_order": "antiferromagnetic"}, "notes_on_the_results": {"notes": ["By Löwdin's projections, Cl1's p orbital along the axis of Vzz holds 1.95 electrons, and the two across it 1.81 each on average; Cl2's p orbital along the axis of Vzz holds 1.76 electrons, and the two across it 1.88 each on average; Cl3's p orbital along the axis of Vzz holds 1.79 electrons, and the two across it 1.88 each on average. These counts move charge from anions to cations, so they compare only between sites with like neighbours, and to about 0.03 electron. In our tests an imbalance of under 0.2 electron followed the gradient poorly.", "The remaining notes are on the crystal's structure and ground state.", "The electrons with a U may settle in several states, and this is the lowest that a search found in this cell."]}, "run_times": {"this_property": ["r²SCAN+U+rVV10 single point with electric field gradients (28 atoms, 60 k-points, spin-polarised): 2.5 min on 16 vCPUs (Intel Xeon).", "r²SCAN+U+rVV10 single point (28 atoms, 60 k-points, spin-polarised): 2.0 min on 16 vCPUs (AMD EPYC).", "Together these used 73 vCPU-minutes."]}}